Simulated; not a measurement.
{"formula": "AgIn(SeO4)2", "space_group": "C2/m", "property": "dielectric response", "method": {"name": "r²SCAN perturbation theory, at 0 K", "program": "dft", "known_error": "In our tests against measurements, in r²SCAN, electronic permittivities under 5, in transition metals' compounds, were typically 10% off (4 crystals), and static ones under 20 were 4% off (85, mostly measured at room temperature)."}, "notes": ["In our tests on crystals that have gaps under 1.5 eV and no Pb or Bi, the electronic permittivity was up to 40% off.", "The indices and the reflectance, at normal incidence, hold well below the gap and above the vibrations, and the polarisability is by Clausius and Mossotti's relation. A single permittivity is a mean over directions, and the single index and the reflectance follow from the mean electronic permittivity. The principal indices are listed lowest first, and the birefringence is their spread.", "Tensors have x along a and y in the plane of a and b, and a Born tensor is that of the atom at its site's listed position, with a row for each direction of the field. An element's sites are numbered in the structure's order.", "The listed frequencies are harmonic, at Γ and transverse, with each degenerate set given once. Stability away from Γ wasn't calculated.", "The remaining notes are on the crystal's structure and ground state.", "r²SCAN puts Cu's and Ag's filled d levels too high, so such a compound's gap is typically 0.8 to 1.5 eV too narrow, and can close."], "values": {"static_permittivity": 8.38, "electronic_permittivity": 3.28, "ionic_permittivity": 5.1, "refractive_index": 1.81, "principal_refractive_indices": [1.77, 1.82, 1.842], "birefringence": 0.073, "reflectance_below_the_gap": 0.083, "electronic_polarisability_Å3_per_formula_unit": 18.0, "static_permittivity_tensor": [[6.37, 0, 0], [0, 12.7, 0], [0, 0, 6.04]], "electronic_permittivity_tensor": [[3.32, 0, 0.12], [0, 3.31, 0], [0.12, 0, 3.21]], "born_charges_e": [{"site": "Ag", "mean": 1.4, "tensor": [[1.35, 0, -0.09], [0, 1.33, 0], [0.18, 0, 1.53]]}, {"site": "In", "mean": 3.67, "tensor": [[3.68, 0, 0.85], [0, 3.98, 0], [-0.62, 0, 3.35]]}, {"site": "Se", "mean": 3.57, "tensor": [[3.49, 0, -0.25], [0, 4.0, 0], [0.19, 0, 3.23]]}, {"site": "O1", "mean": -1.58, "tensor": [[-2.14, 0, 0.77], [0, -1.01, 0], [0.73, 0, -1.58]]}, {"site": "O2", "mean": -1.16, "tensor": [[-1.17, 0, -0.32], [0, -0.91, 0], [-0.33, 0, -1.4]]}, {"site": "O3", "mean": -1.68, "tensor": [[-1.34, -0.85, -0.29], [-0.77, -2.37, -0.33], [-0.19, -0.4, -1.34]]}], "infrared_active_frequencies_cm-1": [41, 76, 81, 96, 128, 162, 182, 208, 287, 326, 354, 397, 405, 474, 784, 811, 858, 927], "permittivity_that_each_adds": [0.98, 0.06, 0.45, 0.53, 0.89, 0.02, 0.53, 0.4, 0.08, 0.06, 0.15, 0.21, 0.0, 0.17, 0.27, 0.13, 0.1, 0.06], "other_optical_frequencies_cm-1": [87, 96, 132, 139, 226, 268, 320, 371, 376, 399, 491, 763, 796, 865, 952], "highest_polar_longitudinal_frequency_cm-1": 960}, "structure": {"cell": {"a": 8.428, "b": 5.609, "c": 7.409, "beta": 89.22}, "sites": [["Ag", "2a", 0, 0, 0], ["In", "2c", 0, 0, 0.5], ["Se", "4i", 0.3625, 0, 0.2715], ["O", "4i", 0.2494, 0, 0.4555], ["O", "4i", 0.273, 0, 0.0809], ["O", "8j", 0.021, 0.2602, 0.715]], "relaxed_in": "r²SCAN", "starting_structure": "a calculated one, made by putting other elements into a structure from the Materials Project or the Crystallography Open Database and relaxing it with the learned potential PET-OMat"}, "ground_state": {"method": "r²SCAN", "program": "dft", "energy_above_hull_meV_per_atom": 1, "magnetic_order": "none"}, "notes_on_the_results": {"notes": ["Of the 5.10 that the ions add to the mean permittivity, 0.98 comes from the vibration at 41 cm⁻¹ (kinetic energy 70% Ag and 18% O), 0.89 from that at 128 cm⁻¹ (82% O and 12% In) and 0.53 from that at 182 cm⁻¹ (52% In, 27% O and 18% Se). The polar vibrations' mean frequency, weighted by what each adds and taken over inverse squares, is 79 cm⁻¹.", "The lowest optical vibration's kinetic energy is 70% Ag and 18% O, and the highest one's 78% O and 22% Se.", "The structure's symmetry forbids piezoelectricity."]}, "run_times": {"this_property": ["r²SCAN DFPT Γ-point phonons, permittivity and Born charges with their ground state (12 atoms, 96 k-points, further k-points of its own for the field's response): 40 s on 16 vCPUs (AMD EPYC)."]}}